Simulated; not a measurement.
{"formula": "K2SrMnF6", "space_group": "P2_1/c", "property": "magnetic ground state among collinear orders", "method": {"name": "r²SCAN+U (U = 1.7 eV on Mn)", "program": "dft", "known_error": "On oxides and halides with a U in our tests, it told rightly whether a magnet has a net moment or is an antiferromagnet in 158 of 184, missed measured ordered moments by 0.3 μB on average, and gave an order to 10 of 11 that really have none. Its competing phases and elements may have used any of our builds. Put on one zero, their energies agreed within 0.13 meV per atom in nine of ten, but about one magnetic run in fifty ended in another state."}, "notes": ["The moments are spins alone, and a site's is that within a sphere whose radius is about 0.4 of its atom's shortest bond.", "In our tests on five chlorides and bromides, the gap in r²SCAN with a U was up to 1.5 eV too narrow. We have tested no fluoride, whose gap may be several eV too narrow."], "caution": "Some of these results are doubtful; see the notes after them.", "values": {"magnetic_order": "ferromagnetic", "kind_of_order_is_decided_in_this_method": false, "net_moment_μB_per_formula_unit": 5.0, "magnetisation_T": 0.35, "site_moments_μB": {"Mn": 4.28}}, "structure": {"cell": {"a": 6.121, "b": 6.263, "c": 10.599, "beta": 124.75}, "sites": [["K", "4e", 0.2641, 0.0465, 0.7505], ["Sr", "2a", 0, 0, 0], ["Mn", "2d", 0.5, 0, 0.5], ["F", "4e", 0.1761, 0.0324, 0.2661], ["F", "4e", 0.2689, 0.6946, 0.0461], ["F", "4e", 0.3594, 0.2228, 0.0503]], "relaxed_in": "r²SCAN+U (U = 1.7 eV on Mn)", "starting_structure": "a calculated one from the Alexandria database"}, "ground_state": {"method": "r²SCAN+U", "program": "dft", "energy_above_hull_meV_per_atom": 44}, "notes_on_the_results": {"notes": ["The lowest orders that were compared lie within 1 meV per magnetic atom of each other, so in this method the crystal would order only below about 10 K, if at all, unless other pairs of spins couple more strongly.", "The magnetic order is undecided, since the lowest states are too close to rank with confidence. One of them has opposed spins and no net moment, and the values are for another.", "This is the lowest state found from eight collinear starts. The gap depends on the order: in r²SCAN+U and on the same k-points, another state, with opposed spins and no net moment, has a gap that is 0.13 eV wider."]}}